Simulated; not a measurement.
{"formula": "Ru2TeSe3", "space_group": "Pm", "property": "relaxed structure and formation energy", "method": {"name": "r²SCAN+rVV10", "program": "dft", "known_error": "On layered crystals in our tests, it missed measured formation enthalpies by 0.08 eV per atom and volumes by 1.9% on average. Its competing phases and elements may have used any of our builds. Put on one zero, their energies agreed within 0.13 meV per atom in nine of ten, but about one magnetic run in fifty ended in another state."}, "notes": ["A learned potential took the relaxation's first steps, and DFT finished it. No distortion of lower symmetry was looked for, except any that an order of spins or orbitals brings, so the crystal may be unstable against one.", "The values with spin–orbit coupling rest on a further run, with no atom moved. All the others leave it out.", "The hull is built from a list of measured and predicted phases of these elements, in the same method. Most of those were relaxed by a learned potential and then loosely by DFT, which in a few left the potential's cell as it was.", "In our tests the cohesive energies of 22 transition metals missed by 0.4 eV per atom on average, and a compound carries its elements' errors in proportion.", "The states at the Fermi level are averaged over about 0.1 eV.", "A label such as Ru1 counts that element's sites, in the structure's order.", "The formation energy is relative to hcp Ru, trigonal Te and trigonal Se.", "Our list of phases has no other structure of this formula, so none was compared."], "values": {"formation_energy_eV_per_atom": -0.373, "energy_above_hull_meV_per_atom": 142, "cohesive_energy_eV_per_atom": 4.37, "band_gap_eV": 0.0, "states_at_fermi_level_per_eV_per_atom": 0.15, "unenhanced_sommerfeld_coefficient_mJ_per_K2_per_mol_of_atoms": 0.36, "density_g_per_cm3": 7.46, "volume_Å3_per_atom": 21.03, "magnetic_order": "none", "formation_energy_with_spin_orbit_eV_per_atom": -0.372, "band_gap_with_spin_orbit_eV": 0.0, "states_at_fermi_level_with_spin_orbit_per_eV_per_atom": 0.11, "dimensions_of_bonding": 2, "is_polar": true, "nearest_neighbours_Å": {"Ru–Se": 2.37, "Ru–Te": 2.66}, "neighbours": {"Ru1": "5 Se (1 at 2.38, 2 at 2.49 and 2 at 2.52 Å), 1 Te at 2.72 Å and 2 Ru at 2.94 Å [RuSe₅Te octahedron, angles 79 to 106°]", "Ru2": "4 Se (1 at 2.37, 2 at 2.49 and 1 at 2.60 Å), 2 Te at 2.66 Å and 2 Ru at 2.94 Å [RuSe₄Te₂ octahedron, angles 79 to 106°]", "Te": "3 Ru (2 at 2.66 and 1 at 2.72 Å)", "Se1": "3 Ru (1 at 2.38 and 2 at 2.49 Å)", "Se2": "3 Ru (2 at 2.52 and 1 at 2.60 Å)", "Se3": "3 Ru (1 at 2.37 and 2 at 2.49 Å)"}, "lowest_mixture_of_other_formulas": [{"formula": "RuSe2", "space_group": "Pa-3", "share_of_atoms": 0.75, "formation_energy_eV_per_atom": -0.55, "structure_is_from": "the Materials Project"}, {"formula": "RuTe2", "space_group": "Pnnm", "share_of_atoms": 0.25, "formation_energy_eV_per_atom": -0.413, "structure_is_from": "the Materials Project"}], "energy_above_that_mixture_meV_per_atom": 142}, "structure": {"cell": {"a": 5.859, "b": 3.636, "c": 5.927, "beta": 92.08}, "sites": [["Ru", "1a", 0, 0, 0], ["Ru", "1b", 0.0018, 0.5, 0.6105], ["Te", "1a", 0.7571, 0, 0.3823], ["Se", "1a", 0.277, 0, 0.7158], ["Se", "1b", 0.1995, 0.5, 0.2253], ["Se", "1b", 0.7261, 0.5, 0.8928]], "relaxed_in": "r²SCAN+rVV10", "before_relaxation": {"source": "a calculated one from the Open Quantum Materials Database", "space_group": "Pm", "cell": {"a": 5.887, "b": 3.659, "c": 5.982, "beta": 91.87}, "sites": [["Ru", "1a", 0, 0, 0], ["Ru", "1b", 0.0024, 0.5, 0.6108], ["Te", "1a", 0.7586, 0, 0.3822], ["Se", "1a", 0.2774, 0, 0.7132], ["Se", "1b", 0.1978, 0.5, 0.2251], ["Se", "1b", 0.7246, 0.5, 0.8957]]}}, "notes_on_the_results": {"notes": ["Through its 1 Te and 5 Se, Ru1 shares edges with 6 Ru. Through its 2 Te and 4 Se, Ru2 shares edges with 6 Ru.", "The strongest bonds, judged by their lengths, form layers, and the shortest contact between those is Se–Se at 3.34 Å.", "No lower state came from starting with parallel spins.", "It has no gap, as the valence and conduction bands overlap, by at least 0.23 eV.", "With spin–orbit coupling it has no gap, as the valence and conduction bands overlap by at least 0.09 eV. Without it there is none, as they overlap by at least 0.23 eV. The two overlaps come from different k-points, so a change in them needn't all be the coupling's."]}, "run_times": {"relaxation_and_ground_state": ["The learned potential PET-MAD, first guess at the structure, which DFT may not use (6 atoms): 12 s on 4 vCPUs (AMD EPYC).", "r²SCAN+rVV10 single point, 4 runs (6 atoms): from 15 s (72 k-points, spin-polarised) to 28 s (240 k-points, spin-polarised, light settings) on 4 vCPUs (AMD EPYC), summing to 83 s.", "r²SCAN+rVV10 relaxation, 3 runs (6 atoms): from 14 s (144 k-points, 10 steps) to 21 s (648 k-points, 8 steps) on 16 vCPUs (AMD EPYC), summing to 53 s.", "r²SCAN+rVV10 single point with band energies, 2 runs (6 atoms, 350 k-points): 12 s (bands at 430 k-points) and 29 s (bands at 1,652 k-points) on 16 vCPUs (AMD EPYC).", "r²SCAN+rVV10 single point with band energies (6 atoms, 350 k-points, bands at 29 k-points): 22 s on 4 vCPUs (AMD EPYC).", "r²SCAN+rVV10 single point with density of states (6 atoms, 160 k-points, 1,280-point k-mesh for the density of states): 9 s on 16 vCPUs (AMD EPYC).", "r²SCAN+rVV10+SOC single point with density of states (6 atoms, 160 k-points, 1,280-point k-mesh for the density of states): 34 s on 16 vCPUs (AMD EPYC).", "r²SCAN+rVV10+SOC single point with band energies (6 atoms, 160 k-points, bands at 15 k-points): 16 s on 16 vCPUs (AMD EPYC).", "Together these used 49 vCPU-minutes."]}}